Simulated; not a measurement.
{"formula": "K2TiBr2Cl4", "space_group": "I4/mmm", "property": "band gap", "method": {"name": "HSE06, without phonons or spin–orbit coupling, but for the values that name the coupling", "program": "dft", "known_error": "We have no test on such crystals, and in our tests on other compounds of early transition metals HSE06 was usually wider than the measured gap, mostly an edge of absorption, by 0.4 to 1.0 eV."}, "notes": ["The change that spin–orbit coupling makes to the gap is from HSE06 made self-consistent with it.", "Coordinates of k are in the reciprocal axes of the conventional cell."], "structure": {"cell": {"a": 6.918, "c": 10.13}, "sites": [["K", "4d", 0, 0.5, 0.25], ["Ti", "2a", 0, 0, 0], ["Br", "4e", 0, 0, 0.2493], ["Cl", "8h", 0.2384, 0.2384, 0]], "relaxed_in": "r²SCAN+rVV10", "starting_structure": "a calculated one from the Alexandria database"}, "values": {"band_gap_eV": 2.96, "gap_type": "indirect, but nearly direct", "valence_top_at": "Γ", "conduction_bottom_at": "zone-boundary point k = (0.5, 0.5, 0)", "least_direct_gap_eV": 2.97, "least_direct_gap_at": "Γ", "band_gap_with_spin_orbit_eV": 2.84, "gap_type_with_spin_orbit": "direct", "conduction_bottom_with_spin_orbit_at": "Γ", "least_direct_gap_with_spin_orbit_eV": 2.84}, "ground_state": {"method": "r²SCAN+rVV10", "program": "dft", "energy_above_hull_meV_per_atom": 5, "band_gap_eV": 1.99, "magnetic_order": "none"}, "run_times": {"this_property": ["HSE06 single point with band energies (9 atoms, 75 k-points, bands at 4 k-points): 32 s on 16 vCPUs (Intel Xeon).", "r²SCAN+SOC single point with band energies (9 atoms, 3×3×3 k-mesh, with a search for the band edges over many further k-points): 5 s on 16 vCPUs (Intel Xeon).", "HSE06+SOC single point with band energies (9 atoms, 75 k-points, bands at 1 k-point): 40 s on 16 vCPUs (AMD EPYC).", "r²SCAN single point, 2 runs (9 atoms): 8 s (75 k-points) and 20 s (200 k-points) on 4 vCPUs (Intel Xeon).", "r²SCAN single point with band energies, 2 runs (9 atoms, 75 k-points): 8 s (bands at 17 k-points) and 20 s (bands at 42 k-points) on 4 vCPUs (Intel Xeon).", "Together these used 24 vCPU-minutes."]}}